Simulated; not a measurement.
{"formula": "Ag2PbSnCl6", "space_group": "R3", "property": "spin–orbit splittings at the band edges", "method": {"name": "r²SCAN with spin–orbit coupling", "program": "dft", "known_error": "In our tests on 11 semiconductors with no atom heavier than tellurium, r²SCAN's split-off energies were typically 5% under the measured ones (in Carrier and Wei, arXiv:cond-mat/0403409), while its gaps are usually too narrow, and its spin splittings have had only one test against measurement (Sakano et al., arXiv:1205.3005)."}, "notes": ["The bands, and so the gap, were made self-consistent with spin–orbit coupling, with no atom moved.", "Coordinates of k are in the reciprocal axes of the conventional cell.", "The remaining notes are on the crystal's structure and ground state.", "r²SCAN+rVV10 puts Cu's and Ag's filled d levels too high, so such a compound's gap is typically 1 to 2 eV too narrow, and can close.", "With spin–orbit coupling a gap in r²SCAN+rVV10 is usually too narrow, so it needn't be nearer the real one than the gap without."], "structure": {"cell": {"a": 7.276, "c": 17.503}, "sites": [["Ag", "3a", 0, 0, 0], ["Ag", "3a", 0, 0, 0.4956], ["Pb", "3a", 0, 0, 0.2176], ["Sn", "3a", 0, 0, 0.7142], ["Cl", "9b", 0.0288, 0.3943, 0.7775], ["Cl", "9b", 0.031, 0.7322, 0.6133]], "relaxed_in": "r²SCAN+rVV10", "starting_structure": "a calculated one from the Alexandria database"}, "values": {"r²SCAN_gap_without_the_coupling_eV": 3.38, "r²SCAN_gap_with_the_coupling_eV": 2.69, "valence_top_at": "Γ", "conduction_bottom_at": "near k = (0.57, −0.4, 0.89)", "valence_spin_splitting_meV": 0, "valence_spin_splitting_coefficient_α_eV_Å": 0.06, "conduction_spin_splitting_meV": 200, "conduction_spin_splitting_coefficient_α_eV_Å": 0.91}, "ground_state": {"method": "r²SCAN+rVV10", "program": "dft", "energy_above_hull_meV_per_atom": 47, "magnetic_order": "none"}, "notes_on_the_results": {"notes": ["Without the coupling, neither edge is a threefold level that lies clear of the other bands, so no split-off energy is given.", "Spins at the valence edge: the band's two branches lie within 1 meV of each other. Near Γ they part by 2αk, with a linear coefficient α of 0.06 eV Å across [0 0 1] and next to nothing along it. The two branches carry next to no spin. What they have is about 8% of a full spin, and its share on one axis, 100%, doesn't count.", "Spins at the conduction edge: the band's two branches lie 203 meV apart. The edge lies 0.150 Å⁻¹ from the zone-boundary point k = (0, 0.5, 1), where time reversal makes them meet, and 75 meV lower than the band there. Near that point they part by 2αk, with a linear coefficient α of 0.91 eV Å roughly along [1 0 0], 0.31 roughly along [1 2 0], and next to nothing at right angles to both. The spins mix Rashba's pattern with Dresselhaus's. Their component along any one axis makes up at most 90% of their squared length, with each direction of k weighted by its splitting squared. The points that are equivalent to it, or nearly, have other axes, and over them all the share is 40%. Rashba's pattern makes up 32% of the spins' squared length, with the same weights."]}, "run_times": {"this_property": ["r²SCAN single point, 2 runs (10 atoms): 9 s (50 k-points) and 23 s (162 k-points) on 4 vCPUs (Intel Xeon).", "r²SCAN single point with band energies, 4 runs (10 atoms, 50 k-points): from 15 s (bands at 15 k-points) to 48 s (bands at 62 k-points) on 4 vCPUs (Intel Xeon), summing to 1.9 min.", "r²SCAN+SOC single point with band energies (10 atoms, 50 k-points, with a search for the band edges over many further k-points): 33 s on 16 vCPUs (Intel Xeon).", "Together these used 19 vCPU-minutes."]}}